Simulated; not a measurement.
{"formula": "(CS2)(S12)", "space_group": "R-3m", "property": "spin–orbit splittings at the band edges", "method": {"name": "r²SCAN with spin–orbit coupling", "program": "dft", "known_error": "In our tests on 11 semiconductors with no atom heavier than tellurium, r²SCAN's split-off energies were typically 5% under the measured ones (in Carrier and Wei, arXiv:cond-mat/0403409), while its gaps are usually too narrow, and its spin splittings have had only one test against measurement (Sakano et al., arXiv:1205.3005)."}, "notes": ["The bands, and so the gap, were made self-consistent with spin–orbit coupling, with no atom moved.", "The crystal has an inversion, which with time reversal keeps every level twofold, so no band's spins are split.", "Coordinates of k are in the reciprocal axes of the conventional cell.", "The remaining notes are on the crystal's structure and ground state.", "In a crystal of molecules, the gap in r²SCAN+rVV10 was typically 35 to 45% narrower than by G₀W₀ in our tests."], "structure": {"cell": {"a": 10.688, "c": 11.537}, "sites": [["C", "3a", 0, 0, 0], ["S", "6c", 0, 0, 0.1347], ["S", "18g", 0.3091, 0, 0.5], ["S", "18h", 0.1299, 0.8701, 0.5991]], "relaxed_in": "r²SCAN+rVV10", "starting_structure": "a measured one from the Crystallography Open Database"}, "values": {"r²SCAN_gap_without_the_coupling_eV": 2.56, "r²SCAN_gap_with_the_coupling_eV": 2.56, "valence_top_at": "zone-boundary point k = (0.5, 0.5, 0)", "conduction_bottom_at": "zone-boundary point k = (0, 1, 0.5)", "valence_spin_splitting_meV": 0, "valence_spin_splitting_coefficient_α_eV_Å": 0, "conduction_spin_splitting_meV": 0, "conduction_spin_splitting_coefficient_α_eV_Å": 0}, "ground_state": {"method": "r²SCAN+rVV10", "program": "dft", "energy_above_hull_meV_per_atom": 65, "magnetic_order": "none"}, "notes_on_the_results": {"notes": ["Without the coupling, neither edge is a threefold level that lies clear of the other bands, so no split-off energy is given."]}, "run_times": {"this_property": ["r²SCAN single point, 2 runs (15 atoms): 6 s (32 k-points) and 11 s (5×5×5 k-mesh) on 4 vCPUs (Intel Xeon 6975P-C).", "r²SCAN single point with band energies, 2 runs (15 atoms, 32 k-points): 13 s (bands at 43 k-points) and 14 s (bands at 35 k-points) on 4 vCPUs (Intel Xeon 6975P-C).", "r²SCAN+SOC single point with band energies (15 atoms, 32 k-points, with a search for the band edges over many further k-points): 6 s on 16 vCPUs (AMD EPYC).", "Together these used 4.5 vCPU-minutes."]}}